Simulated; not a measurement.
{"conductor": "Al3Ir (space group P6_3/mmc)", "space_group": "P6_3/mmc (194)", "shape": "a free-standing (0001) film with both faces ending in Al that, as cut, lies 1.32 Å above the next layer, of Al and Ir", "atoms_in_the_bare_cut's_repeat": "Al24Ir8", "nominal_thickness_nm_at_r²SCAN's_lattice": 3.1, "series": ["The (0001) films of Al3Ir (space group P6_3/mmc) with both faces ending in Al that, as cut, lies 1.32 Å above the next layer, of Al and Ir", "Conductors' bare films of about 3 nm in thickness"], "about": "The ballistic conductance counts the channels that are open along the current, with the atoms at rest. It's the most that this perfect periodic structure could pass, with ideal contacts, and isn't a resistivity: a real line conducts far less once it's longer than a mean free path, and roughness can scatter its surface's states most.", "method": "Plane-wave PAW DFT in VASP, in r²SCAN, PBEsol and RPBE, at 450 eV, with the datasets Al and Ir, about 15 Å of vacuum and no dipole correction. The structure is r²SCAN's, and in PBEsol and RPBE it's scaled evenly to that method's own bulk volume, without being relaxed again. The self-consistent run, which gives the work function, has a Gaussian smearing of 0.06 eV, and k-points that span 60 Å or more. In its fixed potential we took the bands and their slopes at 52 k-points in r²SCAN. Our own script then continued each level linearly across its cell of that mesh, found the chemical potential at 300 K, and averaged the number of open channels over the electrons' energies. The bulk's values are calculated likewise, along the same direction. The nominal thickness is that of a layer that holds the conductor's atoms at the bulk's mean volume for an atom. The excess energy is at 0 K, over as much of the bulk crystal as its atoms make. 1 fΩ m² is 10⁻¹⁵ Ω m², and one quantum is 77.5 µS.", "structure_found_by": "It's a flat cut through the crystal. It keeps r²SCAN's bulk lattice along its plane, in the shortest repeat. PBEsol relaxed all its atoms, both as cut and from a shaken start with no symmetry. The shaken one ended no lower, to within 9 meV, so r²SCAN then relaxed the other. Longer repeats and other packings weren't searched, so it needn't be the lowest form, and a real film might reconstruct or break up. r²SCAN's relaxation has 0.1 eV of smearing, and k-points that span 40 Å or more. With those it also tried a start with parallel moments and one with mixed signs. The cell is 0.159 eV lower with moments, so it was relaxed again with them, and the other methods start from those. Each method's final run also started from larger moments, whose state is taken, with no further relaxation, if it's over 3 meV lower. Another magnetic order may be lower still.", "tests": "Our sums gave free electrons' exact conductance within 1% in one, two and three dimensions, but they can miscount at a node or a small gap, usually upwards, unless the mesh there is very fine. Several metals' bulk conductances are within about 1% of those that a second code, our DFT code, gave by another method, and CoSi's and CuAl2's within 3%. A finer mesh moved most tested bulks' by at most about 1%. In seven films, of Cu, Ru, Mo, NiAl, MoP, CoSi and NbAs, a cutoff of 600 eV, 5 Å more vacuum, denser k-points or a finer mesh for the bands moved r²SCAN's conductance by at most 1.1%, its excess energy by 0.4% and its work function by 0.03 eV (0.7%). ", "lab_check": "The conductance hasn't been checked against measurements. The work functions missed our check, on 24 clean faces of ten elements, in films of 1.5 nm or more, against Derry, Kern and Worth's recommended values (as arXiv:1902.07811 quotes them). On average r²SCAN's were 0.28 eV (5.9%) off, PBEsol's 0.20 eV (4.2%) and RPBE's 0.41 eV (8.7%), mostly too low, where our mark was 5%. Their changes between faces were 38 to 43% off, against a mark of 35%, though about 89% had the right sign.", "doubts": ["Some of these results are doubtful; see the notes after them."], "results": {"r²SCAN": {"ballistic_conductance_along": {"[11-20]": {"in_quanta_of_2e2_over_h_per_nm_of_width": 11.2, "per_area_of_the_cross_section_per_fOhm_m2": 0.282, "the_bulk's_per_fOhm_m2": 0.235, "over_the_bulk's": 1.2, "quanta_with_the_chemical_potential_shifted_by_eV": {"-0.2": 11.1, "-0.1": 11.4, "+0.1": 11.1, "+0.2": 11.0}, "percent_in_the_up_spin": 58}, "[1-100]": {"in_quanta_of_2e2_over_h_per_nm_of_width": 11.2, "per_area_of_the_cross_section_per_fOhm_m2": 0.281, "the_bulk's_per_fOhm_m2": 0.234, "over_the_bulk's": 1.2, "quanta_with_the_chemical_potential_shifted_by_eV": {"-0.2": 11.1, "-0.1": 11.3, "+0.1": 11.1, "+0.2": 11.0}, "percent_in_the_up_spin": 59}}, "density_of_states_at_the_chemical_potential_per_eV_and_atom_of_the_conductor": 0.202, "the_bulk's_density_of_states": 0.224, "work_function_eV": 3.86, "excess_energy_eV_per_atom": 0.09, "excess_energy_per_nominal_surface_J_m2": 1.46, "moments_in_the_atoms'_spheres_muB": {"least": 0.0, "most": 0.12, "sum": 0.52}}, "PBEsol": {"lengths_scaled_by": 0.9998, "ballistic_conductance_along": {"[11-20]": {"in_quanta_of_2e2_over_h_per_nm_of_width": 12.6, "per_area_of_the_cross_section_per_fOhm_m2": 0.316, "the_bulk's_per_fOhm_m2": 0.268, "over_the_bulk's": 1.18, "quanta_with_the_chemical_potential_shifted_by_eV": {"-0.2": 12.6, "-0.1": 12.6, "+0.1": 12.3, "+0.2": 12.6}, "percent_in_the_up_spin": 58}, "[1-100]": {"in_quanta_of_2e2_over_h_per_nm_of_width": 12.5, "per_area_of_the_cross_section_per_fOhm_m2": 0.312, "the_bulk's_per_fOhm_m2": 0.264, "over_the_bulk's": 1.18, "quanta_with_the_chemical_potential_shifted_by_eV": {"-0.2": 12.5, "-0.1": 12.5, "+0.1": 12.2, "+0.2": 12.6}, "percent_in_the_up_spin": 58}}, "density_of_states_at_the_chemical_potential_per_eV_and_atom_of_the_conductor": 0.265, "the_bulk's_density_of_states": 0.249, "work_function_eV": 3.77, "excess_energy_eV_per_atom": 0.098, "excess_energy_per_nominal_surface_J_m2": 1.58, "moments_in_the_atoms'_spheres_muB": {"least": 0.0, "most": 0.12, "sum": 0.46}}, "RPBE": {"lengths_scaled_by": 1.0118, "ballistic_conductance_along": {"[11-20]": {"in_quanta_of_2e2_over_h_per_nm_of_width": 12.3, "per_area_of_the_cross_section_per_fOhm_m2": 0.305, "the_bulk's_per_fOhm_m2": 0.259, "over_the_bulk's": 1.18, "quanta_with_the_chemical_potential_shifted_by_eV": {"-0.2": 12.3, "-0.1": 12.3, "+0.1": 12.1, "+0.2": 11.7}, "percent_in_the_up_spin": 58}, "[1-100]": {"in_quanta_of_2e2_over_h_per_nm_of_width": 12.2, "per_area_of_the_cross_section_per_fOhm_m2": 0.301, "the_bulk's_per_fOhm_m2": 0.255, "over_the_bulk's": 1.18, "quanta_with_the_chemical_potential_shifted_by_eV": {"-0.2": 12.3, "-0.1": 12.3, "+0.1": 12.0, "+0.2": 11.8}, "percent_in_the_up_spin": 58}}, "density_of_states_at_the_chemical_potential_per_eV_and_atom_of_the_conductor": 0.259, "the_bulk's_density_of_states": 0.251, "work_function_eV": 3.74, "excess_energy_eV_per_atom": 0.08, "excess_energy_per_nominal_surface_J_m2": 1.27, "moments_in_the_atoms'_spheres_muB": {"least": 0.0, "most": 0.13, "sum": 0.5}}, "PBEsol+SOC": {"no_result": "It's magnetic in PBEsol, and we added spin–orbit coupling only where there are no moments."}}, "agreement_on_the_conductance_per_area": {"[11-20]": {"range_across_methods_as_percent_of_their_mean": 12, "it_is": "above the bulk's in every method"}, "[1-100]": {"range_across_methods_as_percent_of_their_mean": 10, "it_is": "above the bulk's in every method"}}, "inside_the_film": {"about": "In r²SCAN. The shares of the conductance along [11-20] weigh each state by its projections on the atoms' spheres, which favour d orbitals.", "layers": 24, "spacings_of_the_top_layers_in_the_bulk_and_here_A": [[1.316, 1.195], [1.316, 1.373], [1.237, 1.221]], "percent_of_the_conductance_by_layer_from_the_top": [["Al", 3.4], ["AlIr", 15.0], ["Al", 1.3], ["Al", 0.8], ["AlIr", 8.0], ["Al", 0.7], ["Al", 0.7], ["AlIr", 8.1], ["Al", 0.9], ["Al", 0.9], ["AlIr", 9.1], ["Al", 1.0], ["Al", 1.0], ["AlIr", 9.1], ["Al", 0.9], ["Al", 0.9], ["AlIr", 8.1], ["Al", 0.7], ["Al", 0.7], ["AlIr", 8.0], ["Al", 0.8], ["Al", 1.3], ["AlIr", 15.0], ["Al", 3.4]], "surface_states": {"about": "States with over three quarters of their weight within 5 Å of the outermost atoms. We haven't tested which of them are topological.", "percent_of_the_conductance": 12, "percent_of_the_atoms_that_lie_there": 31}}, "structure_in_r²SCAN": {"repeat_A": [[4.2693, 0.0, 0.0], [2.1347, 3.6973, 0.0]], "currents'_directions": {"[11-20]": [1.0, 0.0, 0.0], "[1-100]": [0.0, -1.0, 0.0]}, "atoms_A": [["Al", 6.404, 1.232, 7.557], ["Ir", 2.135, -1.232, 8.872], ["Al", 4.269, 0.0, 8.633], ["Al", 6.404, 1.232, 10.125], ["Al", 2.135, -1.232, 11.346], ["Ir", 6.404, 1.232, 12.702], ["Al", 4.269, 0.0, 12.664], ["Al", 2.135, -1.232, 13.986], ["Al", 6.404, 1.232, 15.238], ["Ir", 2.135, -1.232, 16.551], ["Al", 4.269, 0.0, 16.56], ["Al", 6.404, 1.232, 17.868], ["Al", 2.135, -1.232, 19.103], ["Ir", 6.404, 1.232, 20.416], ["Al", 4.269, 0.0, 20.424], ["Al", 2.135, -1.232, 21.735], ["Al", 6.404, 1.232, 22.965], ["Ir", 2.135, -1.232, 24.284], ["Al", 4.269, 0.0, 24.276], ["Al", 6.404, 1.232, 25.597], ["Al", 2.135, -1.232, 26.832], ["Ir", 6.404, 1.232, 28.149], ["Al", 4.269, 0.0, 28.14], ["Al", 2.135, -1.232, 29.462], ["Al", 6.404, 1.232, 30.714], ["Ir", 2.135, -1.232, 31.998], ["Al", 4.269, 0.0, 32.036], ["Al", 6.404, 1.232, 33.354], ["Al", 2.135, -1.232, 34.575], ["Ir", 6.404, 1.232, 35.828], ["Al", 4.269, 0.0, 36.067], ["Al", 2.135, -1.232, 37.143]], "their_moments_muB": [0.12, 0.12, 0.0, 0.01, 0.0, 0.0, 0.0, 0.0, 0.0, 0.0, 0.0, 0.0, 0.0, 0.0, 0.0, 0.0, 0.0, 0.0, 0.0, 0.0, 0.0, 0.0, 0.0, 0.0, 0.0, 0.0, 0.0, 0.0, 0.01, 0.12, 0.0, 0.12]}, "notes_on_the_results": {"doubts": ["It has moments in r²SCAN, unlike the bulk in these runs. r²SCAN tends to overestimate a metal's moments, so they may be too large or spurious."]}, "run_times": ["r²SCAN relaxation of a bulk crystal, in VASP, 2 runs (8 atoms): 83 to 162 s each on 16 vCPUs (AMD EPYC, Intel Xeon).", "r²SCAN bands of a bulk crystal, in VASP (8 atoms): 291 s on 32 vCPUs (AMD EPYC).", "PBEsol relaxation of a bulk crystal, in VASP, 2 runs (8 atoms): 23 to 60 s each on 16 vCPUs (AMD EPYC, Intel Xeon).", "PBEsol bands of a bulk crystal, in VASP (8 atoms): 120 s on 32 vCPUs (Intel Xeon).", "RPBE relaxation of a bulk crystal, in VASP, 2 runs (8 atoms): 17 to 88 s each on 16 vCPUs (AMD EPYC).", "RPBE bands of a bulk crystal, in VASP (8 atoms): 118 s on 32 vCPUs (AMD EPYC).", "PBEsol bands with spin–orbit coupling of a bulk crystal, in VASP (8 atoms): 582 s on 32 vCPUs (Intel Xeon).", "PBEsol relaxation of a film, in VASP, 2 runs (32 atoms): 303 to 1,763 s each on 32 vCPUs (AMD EPYC, Intel Xeon).", "r²SCAN relaxation of a film, in VASP, 2 runs (32 atoms): 1,328 to 2,459 s each on 32 vCPUs (AMD EPYC, Intel Xeon).", "r²SCAN single point of a film, in VASP, 3 runs (32 atoms): 795 to 1,777 s each on 32 vCPUs (AMD EPYC).", "r²SCAN bands of a film, in VASP (32 atoms): 3,955 s on 32 vCPUs (Intel Xeon).", "r²SCAN single point of a bulk crystal, in VASP (8 atoms): 110 s on 16 vCPUs (Intel Xeon).", "PBEsol bands of a film, in VASP (32 atoms): 1,300 s on 32 vCPUs (AMD EPYC).", "PBEsol single point of a film, in VASP (32 atoms): 659 s on 32 vCPUs (AMD EPYC).", "PBEsol single point of a bulk crystal, in VASP (8 atoms): 40 s on 16 vCPUs (Intel Xeon).", "RPBE bands of a film, in VASP (32 atoms): 1,981 s on 32 vCPUs (AMD EPYC).", "RPBE single point of a film, in VASP (32 atoms): 813 s on 32 vCPUs (AMD EPYC).", "RPBE single point of a bulk crystal, in VASP (8 atoms): 42 s on 16 vCPUs (AMD EPYC)."]}